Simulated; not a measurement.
{"formula": "C13H6O4S5", "space_group": "Cm", "property": "band gap", "method": {"name": "HSE06, without phonons or spin–orbit coupling, but for the values that name the coupling", "program": "dft", "known_error": ""}, "notes": ["HSE06's band edges were sought on its k-mesh, at points where the ground state's bands lie at or near their edges, and where its own levels pointed to a narrower gap. So a place that symmetry doesn't fix is usually taken from those bands, and is only rough.", "Coordinates of k are in the reciprocal axes of the conventional cell."], "structure": {"cell": {"a": 7.026, "b": 24.541, "c": 4.756, "beta": 118.02}, "sites": [["C", "2a", 0, 0, 0], ["C", "4b", 0.0096, 0.3425, 0.8333], ["C", "4b", 0.1401, 0.373, 0.1187], ["C", "4b", 0.2114, 0.4721, 0.4319], ["C", "4b", 0.2728, 0.1913, 0.3628], ["C", "4b", 0.3258, 0.1447, 0.5588], ["C", "4b", 0.4261, 0.2295, 0.5298], ["H", "4b", 0.1374, 0.1964, 0.129], ["H", "4b", 0.2416, 0.1061, 0.504], ["H", "4b", 0.4485, 0.2712, 0.479], ["O", "4b", 0.072, 0.2903, 0.8159], ["O", "4b", 0.3115, 0.3583, 0.3367], ["S", "2a", 0.1887, 0, 0.3759], ["S", "4b", 0.0092, 0.4363, 0.1177], ["S", "4b", 0.3987, 0.4411, 0.7824]], "relaxed_in": "r²SCAN+rVV10", "starting_structure": "a measured one from the Crystallography Open Database"}, "values": {"band_gap_eV": 2.8, "gap_type": "indirect, but nearly direct", "valence_top_at": "near k = (0.54, 1, −0.34)", "conduction_bottom_at": "near k = (0.49, 0.97, −0.42)", "least_direct_gap_eV": 2.82, "least_direct_gap_at": "near k = (0.5, 1, −0.35)", "band_gap_with_spin_orbit_eV": 2.8}, "ground_state": {"method": "r²SCAN+rVV10", "program": "dft", "energy_above_hull_meV_per_atom": 331, "band_gap_eV": 2.13, "magnetic_order": "none"}, "notes_on_the_results": {"notes": ["At their nearest, the two edges' k-points lie 0.16 Å⁻¹ apart.", "Spin–orbit coupling doesn't change the gap in r²SCAN on this structure, and so is taken not to change HSE06's.", "The remaining notes are on the crystal's structure and ground state.", "Its volume ends 6% smaller than in the measured structure from which it began. The calculation leaves out thermal and zero-point expansion."]}, "run_times": {"this_property": ["HSE06 single point with band energies (28 atoms, 30 k-points, bands at 8 k-points): 34 s on 16 vCPUs (AMD EPYC).", "r²SCAN single point (28 atoms, 30 k-points): 16 s on 4 vCPUs (AMD EPYC).", "r²SCAN single point (28 atoms, 120 k-points): 15 s on 16 vCPUs (AMD EPYC).", "r²SCAN single point with band energies, 3 runs (28 atoms, 30 k-points): from 11 s (bands at 17 k-points) to 21 s (bands at 94 k-points) on 16 vCPUs (AMD EPYC), summing to 47 s.", "r²SCAN+SOC single point with band energies (28 atoms, 30 k-points, with a search for the band edges over many further k-points): 59 s on 16 vCPUs (AMD EPYC).", "Together these used 42 vCPU-minutes.", "Of these, the runs added for a study of the band edges with spin–orbit coupling (methods run: r²SCAN, r²SCAN+SOC) used 33 vCPU-minutes.", "A calculation may also rest on runs that weren't added for it."]}}